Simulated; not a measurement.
{"film": "Ni2Al3", "face": "Ni₂Al₃(10-11)", "precursor": "NiCp2", "co_reactants": ["AlI3", "H2"], "abbreviations": {"CpH": "cyclopentadiene, C5H6", "Cp": "cyclopentadienyl, C5H5"}, "about": "A calculated cycle of thermal atomic layer deposition (ALD), in growth on one face of the film itself, so it says nothing of nucleation on another material. Its values are calculated, and use a measurement only where they say so. The precursor and the process may never have been tried, and volatility wasn't calculated. * marks an adsorbed species, (g) a gas and (s) a solid. Formulas show which atoms are joined, and no multiple bonds.", "caveat": "In rev-vdW-DF2's tests of this slab with Cl, CO and an adatom, a finer k-mesh than the energies' moved an energy of adsorption by up to 0.01 eV (0.9%), a wider cell (where the site was the same) by 0.01 eV (0.9%), and more held layers by 0.04 eV (2.9%), where the percentages are of those energies' mean size.", "series": ["Thermal ALD on Ni₂Al₃(10-11) with AlI3 and then H2, in which the metal's precursor changes", "Thermal ALD on Ni₂Al₃(10-11) from NiCp2, in which the co-reactant changes", "Thermal ALD from NiCp2 and AlI3 and then H2, in which the film or its face changes"], "conditions": "NiCp2 at 10 Pa for 2 s, then AlI3 at 100 Pa for 10 s, then H2 at 100 Pa for 10 s, each followed by 5 s in vacuum. Single AlI3 units are in equilibrium with larger molecules, which are taken to land as such units with no barrier.", "method": {"slab": "The slab was cut from the crystal at rev-vdW-DF2's lattice (a = 4.023, c = 4.895 Å), and is 8.5 Å thick, with its lowest 56% of atoms held and Al outermost. In rev-vdW-DF2 it had the lowest surface energy of 27 endings of 9 low-index faces that aren't polar, each in its smallest cell, at chemical potentials midway between those of the film's equilibria with its two neighbouring solids.", "dft": "Plane-wave PAW DFT in our DFT code. Each adsorbed fragment and each step was calculated alone on a slab about 11 to 14 Å wide. Learned potentials proposed poses and paths, and rev-vdW-DF2 gave the structures and the adsorbates' harmonic vibrations. r²SCAN+rVV10, optB88-vdW and RPBE are single points on those. optB88-vdW is close kin to rev-vdW-DF2, so their agreement shows little. RPBE has no dispersion, and can leave a molecule unbound on those structures, which acts as a false barrier to its landing, so its kinetics means little for bulky precursors.", "network": "The steps were listed by rule: the loss of each ligand, the scissions of small fragments, chosen transfers of H and of ligands, and the ways to volatile products. A step outside that list may be faster. A metal complex or silane that any of our cycles doses is taken only in the pose in which it lands, even where a step makes it on the face. Some have a form that is lower by 0.2 to about 2 eV, so such a step can be far too slow. A larger ligand breaks down only by the one or two routes that a rough search with the learned potential PET-MAD found easiest, and takes H in one order. That choice matters: for one Ru precursor, adding other cycles' carbon fragments cut the growth 7 to 600 times, and the precursor's own deposition thousands of times. The co-reactant by itself runs on all this cycle's steps, which depend on the precursor's ligands, so its own deposit, and whether growth counts as self-limited, can differ greatly between cycles on one face.", "rates": "Harmonic transition-state theory, on the adsorbates' own modes less a saddle's lowest, with those under 50 cm⁻¹ raised to that, and ideal gases with their full entropy. There's no tunnelling, and equivalent paths count once. Diffusion and a molecule's landing in its adsorbed state are assumed to have no barrier. An atom joins or leaves a solid, with no barrier, as a bare adatom. On a flat face a lone one usually lies well above the solid, so the last ligand may leave more easily at a real step or island. A metal atom can also do so with one of the face's O, as at a kink, and in a further run with one halogen. Either can give etching, which may or may not be real. Where DFT's layers of a compound film's own elements, or of Al or Zn, gather into islands, atoms also pass straight between those and the solids, which can speed etching as well as growth, though a step's values are a lone adatom's. Other atoms first have to leave theirs.", "simulation": "Our own mean-field rate equations, with 15 sites a nm² and nothing fitted to measurements, ran from the clean face for up to 100 cycles. Residues can go on building up for thousands, so even a growth that isn't marked as still changing may later fall, or stop. By-products never return, one with a metal, Si or B but no C or H leaves no faster than its vapour pressure in that functional allows (where it isn't also a reactant, and the calculated solids and 100 Pa of O2 can make it up; RPBE's is often many powers of ten above the others', and can give false etching), and the face keeps its structure. In a cycle, residues stay on top and block the face, and a solid that their chemical potentials favour is only noted. The precursor was also run by itself, on the steps that all its cycles on this face share, and once more with its metal's carbides, nitrides, oxides and phosphides free to grow and one atomic layer of the film within reach. Any carbon of its own can also become graphite, with no barrier, in a third such run, and in no other. In those three its own O, and its N except on a nitride, are crowded as its other fragments are. No other solid has a surface of its own, so the model can miss the growth of an oxide that ends a real window. The cycles ended sooner only where they repeated exactly, or were very slow to integrate. Any others are marked as still changing if their deposit varied by over 5% plus 0.005 atoms a nm² in the last 30, unless they swing. A swing's mean can depend on the time steps. The metal and each calculated compound of the film's two elements can grow, with no barrier to nucleation or to mixing, though a bare metal atom reaches a compound only through its pure solid, and one atomic layer of the earlier film can react in each cycle, or in the whole of a reactant's run by itself. Many windows rest on that depth. Bare foreign adatoms that are under 1e-20 a site name no solid, unless the face also holds islands of them, or bare carbon chains.", "crowding": "A fragment's binding weakens as in DFT's layers of it, or of one with the same two or more atoms other than H, and steeply beyond the densest, which a small cell can make too sharp for a large ligand. Any other, and NH3, is raised by the layer's spreading pressure times its van der Waals footprint, and if it's volatile by at most its binding. Any attraction in DFT's layers is left out, unless single atoms gather into islands. A gas with a calculated vapour pressure counts as volatile above 1e-4 Pa, a sharp switch that can itself start or stop the growth. Only this cycle's own layers lend their curves, so another cycle on this face may crowd the same fragment differently. A molecule that may lie on top of the layer takes almost no room, so one that evaporates slowly can pile up past a layer. A metal complex's saddle is raised as its reactants are, and any other by the mean of its two sides. There are no hydrogen bonds between unlike species, so NH3 and H2O are hindered too much. In 5678 of our rev-vdW-DF2 calculations of a fragment or a saddle in a layer of another, made after this rule was chosen, the mean rise was 0.52 eV, and 0.80 eV by this rule, whose mean error was 0.50 eV (77% of the rises' mean size). 40% of those layers were of O, CO, Cl or F, and 75% on pure metals. A full layer can jam, since a step's products need their whole size in it, which can give a false lack of growth. Growth can be very sensitive to those sizes: making one residue 7% smaller cut one cycle's a hundredfold, and giving fragments that differ only in H their own sizes, in place of one, moved some onsets by over 200 K, in several functionals alike. The model also assumes that H crowds only H, that bare metal atoms crowd only each other, that a co-reactant's own O, N, halogen, Si, B, Al or Zn species crowd only each other (but for O beside a halide or oxide precursor), and that all the rest crowd each other. In DFT's layers those groups do crowd each other. The assumption stands in for a real layer's defects and for reactions on top of it, so the groups' amounts can add up to more than a real face holds. One further run has a single group. Where a layer was calculated in two cells, and its lone fragment binds more strongly in the wider one than in the narrower, that gain is left out, as is any smaller repulsion."}, "checks_against_measurements": ["This model missed our pass mark against published processes (70% of each outcome right, and temperatures within 50 K, better than guessing their median and 75% in order). So did an earlier version, whose cases guided its changes. It ran at its own doses, on flat faces, and is fitted to no case, but wasn't built blind to any. Growth counted, self-limited or not, at any temperature that the paper tried, unless one foreign solid stayed favoured. The figures are rev-vdW-DF2's. Its new cases are too few for a pass. Of 6 processes that grew the metal, it grew it in 3, but all of those are just old cases with one more dose. In 6 that grew an oxide or a nitride, it grew no metal, but nothing else either. For 7 precursors, its temperatures of decomposition were a mean 219 K from the published ones (42% of the absolute temperature; +162 K with its sign), or 120 K (23%; +40 K) if their carbon can become graphite, against 85 K for guessing their median. Many of the published ones are only upper bounds, and one is disputed. On the old cases, which are no test of the changes, it grew the metal in 19 of the 24 that did (RPBE in 4, and rev-vdW-DF2 in 2 if every adsorbate crowds every other), and wrongly in 3 of the 11 that didn't. It was off by 78 K (16%; +58 K) in 18 lowest reported temperatures of growth, against 47 K for guessing, and by 267 K (50%; +255 K) in 8 of decomposition, or 126 K (24%; +37 K) with graphite, against 86 K. Temperatures outside 50 to 650 °C count as those ends, and without graphite 9 of the 15 precursors didn't decompose below 650 °C. Most of the processes that grew the metal burn the ligands of Ru, Rh or Ir, and none confirms the model's growth from a chloride, or of a silicide or an aluminide.", "The model also missed our pass mark on published processes for Co, Cu, Ni, Pt, W and four nitrides, with no silicide or aluminide among them. They were listed beforehand, but the model was then changed after runs on closely related cycles, and a few weren't calculated. In rev-vdW-DF2 it grew the metal in 13 of 15 that did (7 if every adsorbate crowds every other, and 4 in RPBE), though two of those were only a Cu precursor's own decomposition. The count stayed at 13 until more of nitrogen's steps were added, which made it 14, but that came after these results had been seen, so the gain is no test. It grew the metal in just 2 of 12 more that had been set aside as poorer tests. It grew a conducting nitride in 2 of 10 that did, and only from 450 °C. Of 28 that gave an oxide, another nitride or nothing, it wrongly grew the conductor in 11 (4 with that crowding), and nothing in 14. With O₂ or O₃ as the only co-reactant, all 12 processes of Co, Cu, Ni and W really gave oxides, but it gave the metal in 7. It was off by a mean 122 K (23% of the absolute temperature; +89 K with its sign) in 11 lowest reported temperatures of growth, most of all on the nitrides, against 79 K for guessing their median. In 11 temperatures of decomposition, many only bounds and none on Cu or Ni, it was off by 264 K (51%; +264 K), or 135 K (26%; +84 K) with graphite, against 66 K. Those figures count as 650 °C the 2 that didn't grow below that, and the 7 that didn't decompose (1 with graphite).", "Against the tabulated enthalpies of 26 whole reactions of 12 precursors (halides, carbonyls and RuO₄), for each molecule of precursor, the mean absolute error was 1.57 eV (47% of the mean size) in rev-vdW-DF2, 1.59 (47%) in r²SCAN+rVV10, 1.94 (57%) in optB88-vdW and 1.76 (52%) in RPBE. Every one was too far uphill in every method, so the methods' spread doesn't show this error. VASP repeated three of them in all but RPBE, and was a further 0.05 to 0.36 eV uphill (2% to 13% of the error). In rev-vdW-DF2, 93 differences between them of over 0.3 eV (5.1 on average) were 15% off, and 95% had the right sign. So rev-vdW-DF2 missed our pass mark (0.5 eV and 15%). For 3 that burn two precursors' ligands, the mean absolute error was 5.53 eV (8.9% of the mean size) in rev-vdW-DF2, 4.46 (7.1%) in r²SCAN+rVV10, 5.67 (9.1%) in optB88-vdW and 4.88 (7.8%) in RPBE. So rev-vdW-DF2 missed our pass mark (the same).", "Against 15 barriers of small molecules on Ru, Rh, Ir and NiAl, derived from measurements (three are those of functionals that match molecular beams, one of them RPBE), the mean absolute error was 0.41 eV (46% of the mean size) in rev-vdW-DF2, 0.50 (55%) in r²SCAN+rVV10, 0.35 (39%) in optB88-vdW and 0.16 (18%) in RPBE. On average rev-vdW-DF2 put the 7 from the gas 0.56 eV (77%) too low, the 5 splittings on the surface 0.29 eV (31%) too low and the 3 recombinations 0.28 eV (22%) too high. In rev-vdW-DF2, 29 differences between them of over 0.2 eV (0.87 on average) were 58% off, and 86% had the right sign. So rev-vdW-DF2 missed our pass mark (0.2 eV and 25%, with differences under 50% off and 85% right in sign). RPBE met it. Trends between faces are barely tested. No measured case had a halogen, a precursor or a large ligand, or was on Mo or a silicide.", "Against 9 binding energies of H, O and small molecules on Ru, Rh and Ir, derived from measurements, the mean absolute error was 0.33 eV (29% of the mean size) in rev-vdW-DF2, 0.49 (43%) in r²SCAN+rVV10, 0.33 (29%) in optB88-vdW and 0.29 (25%) in RPBE. In rev-vdW-DF2, all of them were too strong. RPBE's error is mostly that of NH₃ and two alkanes, which it binds too weakly or not at all. In rev-vdW-DF2, 7 differences between them of over 0.2 eV (0.61 on average) were 25% off, and 100% had the right sign. So rev-vdW-DF2 missed our pass mark (0.2 eV and 25%, with differences under 50% off and 85% right in sign). Trends between faces are barely tested. No measured case had a halogen, a precursor or a large ligand, or was on Mo or a compound."], "this_network": {"fragments": 65, "steps": {"with a saddle": 80, "with no saddle on their lowest proposed path": 2, "with an estimated top": 1, "dropped, since a fragment of theirs falls apart by itself": 1, "left out for want of a value": 1}, "layers": 11, "left_out": ["AlI* + H* → Al* + HI*"]}, "how_steps_are_given": "Each functional's list is the reaction energy and the barrier (electronic, in eV), and log10 of the rate constant per second at 200, 300 and 400 °C. All are for the bare face, and count from reactants that lie apart, so crowding changes them. A rate is the constant times each reactant's coverage, and a landing's is for one site at its dose's pressure. The bonds and the prefactor are rev-vdW-DF2's, and the prefactor goes with the electronic barrier at 300 °C. The lists of fastest steps rank only scissions, chosen transfers and desorption, and not additions or most other reverse steps, which may be faster.", "cycle": {"simulation": "rev-vdW-DF2's at 400 °C", "outcome": "no growth of Ni2Al3, with solid C favoured", "route": "A closed route for one unit of film, which doesn't run at any useful rate. It's pieced together from the commonest steps in any of that simulation's cycles, with a preference for taking up a co-reactant and for ordinary by-products.", "net": {"reaction": "2 NiCp2(g) + 3 AlI3(g) + 13/2 H2(g) → Ni2Al3(s) + 4 CpH(g) + 9 HI(g)", "electronic energy, and free energy at 200, 300 and 400 °C with each gas at 1 bar, in eV": {"rev-vdW-DF2": [3.2, 2.11, 1.86, 1.64], "r²SCAN+rVV10": [4.29, 3.2, 2.96, 2.73], "optB88-vdW": [3.78, 2.7, 2.45, 2.23], "RPBE": [3.15, 2.06, 1.82, 1.59]}, "agreement": "The functionals agree on the sign at 300 °C, where they differ by up to 1.14 eV, or 50% of its mean size.", "by_other_methods": {"about": "Enthalpy at 298 K, partly from measurement. The gases and the solid's free atoms are in each method, in Gaussians, with rev-vdW-DF2's vibrations. The atoms condense by their elements' measured enthalpies of sublimation (CRC Handbook, 2000), and a compound forms from its elements in rev-vdW-DF2. It has no spin–orbit coupling, whose lowering of a heavy atom would put deposition further downhill. No rate or simulation uses it. Against the tabulated enthalpies of 12 reductions of gaseous halides and oxides by H₂, the mean absolute error was 0.46 eV (20% of the mean size) in ωB97M-V, 0.55 (23%) in ωB97M(2) and 0.35 (15%) in CCSD(T). So ωB97M-V missed our pass mark (0.5 eV and 15%). On the 26 reactions by which the slabs' methods were checked, the mean absolute error was 0.72 eV (21% of the mean size) in ωB97M-V, 0.85 (25%) in ωB97M(2) and 0.32 (9.4%) in CCSD(T). On the 3 that burn ligands, the mean absolute error was 1.68 eV (2.7% of the mean size) in ωB97M-V, 1.68 (2.7%) in ωB97M(2) and 0.32 (2.1%) in CCSD(T) (on the 1 that gave a value). No scored case had Rh or Ir. The double hybrid ωB97M(2) can break down on Ni and Co complexes: it gives 4.0 eV for Ni(CO)4 → Ni + 4 CO, over twice CCSD(T)'s 1.9. No scored case had Co.", "enthalpy_at_25_°C_eV": {"CCSD(T)": 5.14, "ωB97M-V": 3.7, "ωB97M(2)": 5.89}}}, "doses": [{"dose": "NiCp2", "sum": "2 Ni2Al3(s) + 2 NiCp2(g) → 6 NiAl(s) + 8/3 CpH(g) + 4/3 cyclo[CCCHCHCH]*", "steps": [{"step": "NiCp2(g) → NiCp2*", "times": "2", "rev-vdW-DF2": [-1.91, 0.0, 3.8, 3.7, 3.7], "r²SCAN+rVV10": [-1.6, 0.0, 3.8, 3.7, 3.7], "optB88-vdW": [-1.95, 0.0, 3.8, 3.7, 3.7], "RPBE": [-0.85, 0.0, 3.8, 3.7, 3.7]}, {"step": "NiCp2* → Ni(Cp)* + (Cp)*", "times": "2", "note": "Its top is the highest of several saddles.", "rev-vdW-DF2": [-3.15, 2.4, 4.3, 5.6], "r²SCAN+rVV10": [-3.32, 1.0, 3.4, 5.1, 6.3], "optB88-vdW": [-3.19, 2.8, 4.7, 5.9], "RPBE": [-2.71, -0.3, 2.0, 3.7], "bonds_at_the_saddle": "Ni–C 2.16 Å", "log10_prefactor": 13.9}, {"step": "Ni(Cp)* → Ni* + (Cp)*", "times": "2/3", "rev-vdW-DF2": [0.71, 1.43, -2.2, 0.2, 2.0], "r²SCAN+rVV10": [1.11, 1.73, -5.3, -2.4, -0.2], "optB88-vdW": [0.59, 1.36, -1.5, 0.8, 2.5], "RPBE": [0.89, 1.75, -5.6, -2.6, -0.4], "bonds_at_the_saddle": "Ni–C 2.28 Å", "log10_prefactor": 12.8}, {"step": "Ni(Cp)* → Ni(cyclo[CCHCHCHCH])* + H*", "times": "4/3", "rev-vdW-DF2": [0.26, 1.57, -2.4, 0.2, 2.0], "r²SCAN+rVV10": [0.27, 1.71, -3.9, -1.0, 1.0], "optB88-vdW": [0.21, 1.6, -2.7, 0.0, 1.8], "RPBE": [0.33, 1.71, -3.8, -1.0, 1.0], "bonds_at_the_saddle": "C–H 1.58 Å", "log10_prefactor": 14.0}, {"step": "Ni(cyclo[CCHCHCHCH])* → Ni* + cyclo[CCHCHCHCH]*", "times": "4/3", "rev-vdW-DF2": [0.49, 1.46, -1.6, 1.0, 2.9], "r²SCAN+rVV10": [0.84, 1.75, -4.6, -1.5, 0.8], "optB88-vdW": [0.36, 1.39, -0.9, 1.7, 3.4], "RPBE": [0.53, 1.59, -3.0, -0.1, 2.0], "bonds_at_the_saddle": "Ni–C 3.08 Å", "log10_prefactor": 13.9}, {"step": "cyclo[CCHCHCHCH]* → cyclo[CCCHCHCH]* + H*", "times": "4/3", "rev-vdW-DF2": [-0.36, 1.36, 0.0, 2.3, 3.9], "r²SCAN+rVV10": [-0.53, 1.3, 0.6, 2.8, 4.3], "optB88-vdW": [-0.41, 1.38, -0.2, 2.1, 3.7], "RPBE": [-0.24, 1.52, -1.7, 0.9, 2.7], "bonds_at_the_saddle": "C–H 1.65 Å", "log10_prefactor": 14.2}, {"step": "(Cp)* + H* → CpH*", "times": "8/3", "rev-vdW-DF2": [0.13, 0.9, 3.5, 5.2, 6.4], "r²SCAN+rVV10": [0.09, 0.91, 3.3, 5.1, 6.3], "optB88-vdW": [0.19, 0.92, 3.2, 4.9, 6.2], "RPBE": [0.09, 0.82, 4.3, 5.9, 7.0], "bonds_at_the_saddle": "C–H 1.67 Å", "log10_prefactor": 13.1}, {"step": "CpH* → CpH(g)", "times": "8/3", "rev-vdW-DF2": [1.99, 1.99, -2.6, 1.0, 3.4], "r²SCAN+rVV10": [2.13, 2.13, -4.2, -0.3, 2.4], "optB88-vdW": [2.02, 2.02, -3.0, 0.7, 3.2], "RPBE": [1.03, 1.03, 7.6, 9.4, 10.6], "log10_prefactor": 18.5}, {"step": "Ni* → Ni(s)", "times": "2", "reaction_energy_eV": {"rev-vdW-DF2": 0.06, "r²SCAN+rVV10": -0.2, "optB88-vdW": 0.13, "RPBE": 0.2}}, {"step": "Ni2Al3(s) → 2 NiAl(s) + Al*", "times": "2", "reaction_energy_eV": {"rev-vdW-DF2": 0.41, "r²SCAN+rVV10": 0.47, "optB88-vdW": 0.44, "RPBE": 0.33}}, {"step": "Ni(s) + Al* → NiAl(s)", "times": "2", "reaction_energy_eV": {"rev-vdW-DF2": -1.23, "r²SCAN+rVV10": -1.34, "optB88-vdW": -1.15, "RPBE": -1.17}}]}, {"dose": "AlI3", "sum": "39/2 NiAl(s) + 3 AlI3(g) → 15/2 Ni2Al3(s) + 9/2 NiI2*", "steps": [{"step": "AlI3(g) → AlI3*", "times": "3", "rev-vdW-DF2": [-2.92, 0.0, 4.6, 4.6, 4.5], "r²SCAN+rVV10": [-3.02, 0.0, 4.4, 4.6, 4.5], "optB88-vdW": [-3.01, 0.0, 4.6, 4.6, 4.5], "RPBE": [-1.97, 0.0, 4.6, 4.6, 4.5]}, {"step": "AlI3* → AlI2* + I*, with no saddle by assumption", "times": "3", "note": "Many starts of AlI3* fell apart as they relaxed on the learned potential PET-MAD, so the simulation lets it split and rejoin with no saddle, beside any path that has one. DFT didn't test that.", "reaction_energy_eV": {"rev-vdW-DF2": -0.09, "r²SCAN+rVV10": -0.03, "optB88-vdW": -0.08, "RPBE": -0.24}}, {"step": "AlI2* → AlI* + I*", "times": "3", "rev-vdW-DF2": [-0.56, 0.12, 10.9, 11.1, 11.3], "r²SCAN+rVV10": [-0.69, 0.01, 12.0, 12.0, 12.1], "optB88-vdW": [-0.52, 0.16, 10.5, 10.8, 11.0], "RPBE": [-0.72, 0.14, 10.7, 10.9, 11.1], "bonds_at_the_saddle": "Al–I 3.04 Å", "log10_prefactor": 12.2}, {"step": "NiAl(s) → Ni(s) + Al*", "times": "9/2", "reaction_energy_eV": {"rev-vdW-DF2": 1.23, "r²SCAN+rVV10": 1.34, "optB88-vdW": 1.15, "RPBE": 1.17}}, {"step": "AlI* → Al* + I*", "times": "3", "rev-vdW-DF2": [-0.48, 0.16, 10.8, 11.1, 11.3], "r²SCAN+rVV10": [-0.49, 0.23, 10.1, 10.5, 10.8], "optB88-vdW": [-0.46, 0.17, 10.6, 10.9, 11.2], "RPBE": [-0.24, 0.47, 7.4, 8.3, 8.9], "bonds_at_the_saddle": "Al–I 3.04 Å", "log10_prefactor": 12.5}, {"step": "3 NiAl(s) + Al* → Ni3Al4(s)", "times": "2", "reaction_energy_eV": {"rev-vdW-DF2": -0.41, "r²SCAN+rVV10": -0.5, "optB88-vdW": -0.42, "RPBE": -0.34}}, {"step": "2 Ni3Al4(s) + Al* → 3 Ni2Al3(s)", "reaction_energy_eV": {"rev-vdW-DF2": -0.41, "r²SCAN+rVV10": -0.43, "optB88-vdW": -0.48, "RPBE": -0.31}}, {"step": "2 NiAl(s) + Al* → Ni2Al3(s)", "times": "9/2", "reaction_energy_eV": {"rev-vdW-DF2": -0.41, "r²SCAN+rVV10": -0.47, "optB88-vdW": -0.44, "RPBE": -0.33}}, {"step": "Ni(s) → Ni*", "times": "9/2", "reaction_energy_eV": {"rev-vdW-DF2": -0.06, "r²SCAN+rVV10": 0.2, "optB88-vdW": -0.13, "RPBE": -0.2}}, {"step": "Ni* + I* → NiI*", "times": "9/2", "rev-vdW-DF2": [-0.26, 0.14, 10.7, 10.9, 11.1], "r²SCAN+rVV10": [-0.4, 0.15, 10.6, 10.9, 11.1], "optB88-vdW": [-0.24, 0.13, 10.8, 11.1, 11.2], "RPBE": [-0.24, 0.17, 10.3, 10.6, 10.9], "bonds_at_the_saddle": "Ni–I 4.10 Å", "log10_prefactor": 12.2}, {"step": "NiI* + I* → NiI2*", "times": "9/2", "rev-vdW-DF2": [0.06, 0.14, 10.7, 10.9, 11.1], "r²SCAN+rVV10": [-0.02, 0.16, 10.5, 10.8, 11.0], "optB88-vdW": [0.06, 0.13, 10.8, 11.0, 11.2], "RPBE": [0.14, 0.17, 10.4, 10.7, 10.9], "bonds_at_the_saddle": "Ni–I 3.85 Å", "log10_prefactor": 12.2}]}, {"dose": "H2", "sum": "9/2 Ni2Al3(s) + 9/2 NiI2* + 4/3 cyclo[CCCHCHCH]* + 13/2 H2(g) → 27/2 NiAl(s) + 4/3 CpH(g) + 9 HI(g)", "steps": [{"step": "NiI2* → NiI* + I*", "times": "9/2", "rev-vdW-DF2": [-0.06, 0.08, 11.5, 11.6, 11.7], "r²SCAN+rVV10": [0.02, 0.18, 10.4, 10.8, 11.0], "optB88-vdW": [-0.06, 0.06, 11.6, 11.8, 11.8], "RPBE": [-0.14, 0.03, 12.0, 12.0, 12.1], "bonds_at_the_saddle": "Ni–I 3.85 Å", "log10_prefactor": 12.3}, {"step": "H2(g) → H2*", "times": "13/2", "rev-vdW-DF2": [-0.05, 0.0, 5.8, 5.7, 5.7], "r²SCAN+rVV10": [-0.05, 0.0, 5.8, 5.7, 5.7], "optB88-vdW": [-0.06, 0.0, 5.8, 5.7, 5.7], "RPBE": [0.01, 0.01, 5.8, 5.7, 5.7]}, {"step": "NiI* → Ni* + I*", "times": "9/2", "rev-vdW-DF2": [0.26, 0.4, 8.0, 8.7, 9.3], "r²SCAN+rVV10": [0.4, 0.55, 6.4, 7.4, 8.2], "optB88-vdW": [0.24, 0.37, 8.4, 9.0, 9.5], "RPBE": [0.24, 0.42, 7.8, 8.6, 9.1], "bonds_at_the_saddle": "Ni–I 4.10 Å", "log10_prefactor": 12.3}, {"step": "H2* → 2 H*", "times": "13/2", "rev-vdW-DF2": [-0.8, 0.24, 8.2, 8.4, 8.6], "r²SCAN+rVV10": [-0.92, 0.27, 7.9, 8.2, 8.4], "optB88-vdW": [-0.87, 0.26, 8.0, 8.3, 8.5], "RPBE": [-0.73, 0.32, 7.3, 7.7, 8.0], "bonds_at_the_saddle": "H–H 0.92 Å", "log10_prefactor": 10.6}, {"step": "cyclo[CCCHCHCH]* + H* → cyclo[CCHCHCHCH]*", "times": "4/3", "rev-vdW-DF2": [0.36, 1.72, -5.0, -1.8, 0.4], "r²SCAN+rVV10": [0.53, 1.83, -6.1, -2.8, -0.4], "optB88-vdW": [0.41, 1.79, -5.8, -2.5, -0.2], "RPBE": [0.24, 1.76, -5.4, -2.2, 0.1], "bonds_at_the_saddle": "C–H 1.65 Å", "log10_prefactor": 13.3}, {"step": "H* + I* → HI*", "times": "9", "rev-vdW-DF2": [2.22, 2.23, -10.5, -6.4, -3.5], "r²SCAN+rVV10": [2.44, 2.45, -12.8, -8.3, -5.1], "optB88-vdW": [2.29, 2.31, -11.3, -7.1, -4.1], "RPBE": [2.21, 2.25, -10.7, -6.6, -3.7], "bonds_at_the_saddle": "I–H 1.71 Å", "log10_prefactor": 13.2}, {"step": "HI* → HI(g)", "times": "9", "rev-vdW-DF2": [0.44, 0.44, 10.2, 10.9, 11.4], "r²SCAN+rVV10": [0.4, 0.4, 10.6, 11.2, 11.7], "optB88-vdW": [0.46, 0.46, 10.0, 10.7, 11.2], "RPBE": [0.06, 0.06, 13.0, 13.1, 13.1], "log10_prefactor": 14.8}, {"step": "Ni* + cyclo[CCHCHCHCH]* → Ni(cyclo[CCHCHCHCH])*", "times": "4/3", "rev-vdW-DF2": [-0.49, 0.98, 2.7, 4.5, 5.8], "r²SCAN+rVV10": [-0.84, 0.9, 3.5, 5.2, 6.3], "optB88-vdW": [-0.36, 1.03, 2.1, 4.1, 5.4], "RPBE": [-0.53, 1.06, 1.8, 3.8, 5.1], "bonds_at_the_saddle": "Ni–C 3.08 Å", "log10_prefactor": 13.1}, {"step": "Ni(cyclo[CCHCHCHCH])* + H* → Ni(Cp)*", "times": "4/3", "rev-vdW-DF2": [-0.26, 1.31, -0.3, 2.1, 3.7], "r²SCAN+rVV10": [-0.27, 1.44, -1.7, 0.9, 2.7], "optB88-vdW": [-0.21, 1.39, 1.4, 3.1], "RPBE": [-0.33, 1.37, -0.9, 1.5, 3.3], "bonds_at_the_saddle": "C–H 1.58 Å", "log10_prefactor": 13.6}, {"step": "Ni(Cp)* → Ni* + (Cp)*", "times": "4/3", "values": "as above"}, {"step": "(Cp)* + H* → CpH*", "times": "4/3", "values": "as above"}, {"step": "CpH* → CpH(g)", "times": "4/3", "values": "as above"}, {"step": "Ni* → Ni(s)", "times": "9/2", "values": "as above"}, {"step": "Ni2Al3(s) → 2 NiAl(s) + Al*", "times": "9/2", "values": "as above"}, {"step": "Ni(s) + Al* → NiAl(s)", "times": "9/2", "values": "as above"}]}]}, "competing_reactions": {"fastest_steps_of_each_reactant_and_ligand": {"NiCp2*": [{"step": "NiCp2* → Ni(Cp)* + (Cp)*", "values": "as above"}, {"step": "NiCp2* → Ni(cyclo[CCHCHCHCH])(Cp)* + H*", "rev-vdW-DF2": [-2.39, 0.3, 2.6, 4.2], "r²SCAN+rVV10": [-2.48, 1.42, -0.3, 2.0, 3.7], "optB88-vdW": [-2.47, 1.33, 0.6, 2.8, 4.4], "RPBE": [-1.8, 1.38, 0.0, 2.3, 4.0], "bonds_at_the_saddle": "C–H 1.75 Å", "log10_prefactor": 14.5}, {"step": "NiCp2* → NiCp2(g)", "rev-vdW-DF2": [1.91, 1.91, -1.6, 1.8, 4.2], "r²SCAN+rVV10": [1.6, 1.6, 1.6, 4.5, 6.5], "optB88-vdW": [1.95, 1.95, -2.1, 1.4, 3.9], "RPBE": [0.85, 0.85, 9.7, 11.2, 12.2], "log10_prefactor": 18.6}], "AlI3*": [{"step": "AlI3* → AlI2* + I*, with no saddle by assumption", "values": "as above"}, {"step": "AlI3* → AlI2* + I*", "rev-vdW-DF2": [-0.09, 0.25, 10.2, 10.7, 11.0], "r²SCAN+rVV10": [-0.03, 0.33, 9.4, 10.0, 10.4], "optB88-vdW": [-0.08, 0.26, 10.1, 10.6, 10.9], "RPBE": [-0.24, 0.26, 10.1, 10.6, 10.9], "bonds_at_the_saddle": "Al–I 3.53 Å", "log10_prefactor": 12.9}, {"step": "AlI3* → AlI3(g)", "rev-vdW-DF2": [2.92, 2.92, -13.2, -8.0, -4.3], "r²SCAN+rVV10": [3.02, 3.02, -14.2, -8.8, -5.0], "optB88-vdW": [3.01, 3.01, -14.1, -8.7, -5.0], "RPBE": [1.97, 1.97, -3.0, 0.5, 2.9], "log10_prefactor": 17.8}], "H2*": [{"step": "H2* → H2(g)", "rev-vdW-DF2": [0.05, 0.05, 11.5, 11.4, 11.3], "r²SCAN+rVV10": [0.05, 0.05, 11.5, 11.4, 11.3], "optB88-vdW": [0.06, 0.06, 11.3, 11.3, 11.2], "RPBE": [-0.01, 0.0, 12.1, 11.9, 11.8], "log10_prefactor": 11.8}, {"step": "H2* → 2 H*", "values": "as above"}], "(Cp)*": [{"step": "(Cp)* → cyclo[CCHCHCHCH]* + H*", "rev-vdW-DF2": [0.04, 1.57, -2.0, 0.7, 2.6], "r²SCAN+rVV10": [0.0, 1.54, -1.6, 1.0, 2.9], "optB88-vdW": [-0.01, 1.61, -2.4, 0.3, 2.3], "RPBE": [-0.03, 1.7, -3.4, -0.5, 1.6], "bonds_at_the_saddle": "C–H 1.53 Å", "log10_prefactor": 14.5}, {"step": "(Cp)* → CHCHCHCHCH*", "rev-vdW-DF2": [0.2, 1.62, -3.2, -0.3, 1.7], "r²SCAN+rVV10": [0.08, 1.6, -3.1, -0.2, 1.8], "optB88-vdW": [0.13, 1.63, -3.4, -0.4, 1.7], "RPBE": [0.31, 1.69, -4.0, -1.0, 1.2], "bonds_at_the_saddle": "C–C 2.15 Å", "log10_prefactor": 13.9}]}, "the_precursor_alone": {"about": "One dose and purge of the precursor on the clean face at 400 °C, in rev-vdW-DF2's simulation.", "gases_given_off_less_taken_up_per_nm2": {"NiCp2(g)": -3.0, "CpH(g)": 2.7, "H2(g)": 1.7, "AlCp(g)": 0.22}, "left_on_each_nm2": {"cyclo[CCCHCHCH]*": 3.0, "Ni*": 0.2, "CH*": 0.13, "CHCHCH*": 0.05}, "one_of_its_routes": "Ni2Al3(s) + NiCp2(g) → 3 NiAl(s) + CpH(g) + cyclo[CCCHCHCH]* + 1/2 H2(g)", "steps": [{"step": "NiCp2(g) → NiCp2*", "values": "as above"}, {"step": "NiCp2* → Ni(Cp)* + (Cp)*", "values": "as above"}, {"step": "Ni(Cp)* → Ni(cyclo[CCHCHCHCH])* + H*", "values": "as above"}, {"step": "Ni(cyclo[CCHCHCHCH])* → Ni* + cyclo[CCHCHCHCH]*", "values": "as above"}, {"step": "cyclo[CCHCHCHCH]* → cyclo[CCCHCHCH]* + H*", "values": "as above"}, {"step": "(Cp)* + H* → CpH*", "values": "as above"}, {"step": "CpH* → CpH(g)", "values": "as above"}, {"step": "2 H* → H2*", "times": "1/2", "rev-vdW-DF2": [0.8, 2.4, 4.2, 5.6], "r²SCAN+rVV10": [0.92, 1.19, 0.9, 3.0, 4.5], "optB88-vdW": [0.87, 1.13, 1.5, 3.5, 5.0], "RPBE": [0.73, 2.3, 4.2, 5.6], "bonds_at_the_saddle": "H–H 0.92 Å", "log10_prefactor": 13.4}, {"step": "H2* → H2(g)", "times": "1/2", "values": "as above"}, {"step": "Ni* → Ni(s)", "values": "as above"}, {"step": "Ni2Al3(s) → 2 NiAl(s) + Al*", "values": "as above"}, {"step": "1/3 Ni(s) + Al* → 1/3 NiAl3(s)", "times": "3", "reaction_energy_eV": {"rev-vdW-DF2": -0.47, "r²SCAN+rVV10": -0.54, "optB88-vdW": -0.41, "RPBE": -0.43}}, {"step": "1/2 NiAl3(s) → 1/2 NiAl(s) + Al*", "times": "2", "reaction_energy_eV": {"rev-vdW-DF2": 0.09, "r²SCAN+rVV10": 0.14, "optB88-vdW": 0.04, "RPBE": 0.05}}]}, "by_thermodynamics": {"about": "Each reactant's most favourable overall reaction by itself or with the film, whatever its rate, among the calculated solids and this network's gases, by rev-vdW-DF2's free energy at 300 °C.", "NiCp2": {"reaction": "Ni2Al3(s) + NiCp2(g) → 3 NiAl(s) + 15/2 C(s) + 5/2 CH4(g)", "electronic energy, and free energy at 200, 300 and 400 °C with each gas at 1 bar, in eV": {"rev-vdW-DF2": [-6.35, -7.07, -7.21, -7.33], "r²SCAN+rVV10": [-6.23, -6.95, -7.09, -7.21], "optB88-vdW": [-6.35, -7.07, -7.21, -7.33], "RPBE": [-5.18, -5.9, -6.04, -6.17]}, "agreement": "The functionals agree on the sign at 300 °C, where they differ by up to 1.17 eV, or 17% of its mean size."}, "AlI3": "none", "H2": "none"}, "decomposition_in_the_gas": {"method": "Single points in Gaussian bases in our DFT code, on PBE0-D3(BJ) structures, for the single steps that a search with the learned potential OrbMol-v2 found likeliest. Saddles have transition-state theory's rates, and bonds that break without one a ceiling, from rejoining at every collision. The rates are for 10 Pa of the vapour in 100 Pa of N2, and are forward ones alone, so less is lost where the products rejoin. Surfaces, chains and routes of several steps aren't counted, and can be far faster. Against 5 measured rates of silanes' and aluminium alkyls' eliminations at high pressure, the rates were off by a mean factor of 18.1 in ωB97M-V, 19.8 in PBE0-D3(BJ) and 86.0 in r²SCAN-D4. As free-energy barriers, in ωB97M-V, 8 differences between them of over 0.2 eV (0.68 on average) were 29% off, and 100% had the right sign. So ωB97M-V missed our pass mark (tenfold, with differences under 50% off and 85% right in sign). No transition metal's rate was checked, nor the slowing at low pressure. These rates aren't in the simulation.", "NiCp2": {"fastest_at_400_°C": "NiCp2 → NiCp + Cp", "doubts": ["Some of these results are doubtful; see the notes after them."], "log10 of a ceiling on the calculated channels' forward rate per second at 200, 300 and 400 °C": {"ωB97M-V": [-16.3, -10.0, -5.5], "PBE0-D3(BJ)": [-17.3, -10.8, -6.2], "r²SCAN-D4": [-20.6, -13.5, -8.5], "ωB97M(2)": [-19.8, -12.8, -7.9], "CCSD(T)": [-20.6, -13.5, -8.5]}, "notes_on_the_results": {"doubts": ["ωB97M-V's energy of NiCp2 → NiCp + Cp is 38 kJ/mol below CCSD(T)'s 390 (both electronic), so the main value is unsure."]}}, "AlI3": {"fastest_at_400_°C": "AlI3 → AlI2 + I", "log10 of a ceiling on the calculated channels' forward rate per second at 200, 300 and 400 °C": {"ωB97M-V": [-21.0, -15.3, -11.3], "PBE0-D3(BJ)": [-20.9, -15.2, -11.2], "r²SCAN-D4": [-20.4, -14.8, -10.9], "ωB97M(2)": [-22.0, -16.1, -12.0], "CCSD(T)": [-21.9, -16.1, -12.0]}, "notes_on_the_results": {"doubts": ["The splitting of Al2I6 isn't counted as decomposition. In ωB97M-V, 14.1% of the formula units in 10 Pa are single AlI3 at 100 °C, and 100% at 400 °C. The total lacks their reactions with each other, and the oligomers' own channels."]}}, "H2": {"fastest_at_400_°C": "H2 → 2 H", "log10 of a ceiling on the calculated channels' forward rate per second at 200, 300 and 400 °C": {"ωB97M-V": [-39.8, -31.6, -25.8], "PBE0-D3(BJ)": [-38.0, -30.1, -24.5], "r²SCAN-D4": [-39.4, -31.3, -25.6], "ωB97M(2)": [-39.8, -31.6, -25.8], "CCSD(T)": [-40.2, -31.9, -26.1]}}}}, "simulated_growth": {"about": "Simulated every 25 °C. Growth is the metal's atoms a nm² in the last cycle, and counts from 0.15. It's unlimited, as in chemical vapour deposition, if it's over 30 or if a dose of the precursor by itself still deposits over a quarter as much after 200 to 1,900 s of it, on the shared steps, which lack any traps or routes that this cycle's add. That deposit may then still be changing, by tenfold or more. What one reactant deposits otherwise is named at about that share, and etching is a net loss of the metal. Such rates assume an endless supply of gas. Self-limited growth needn't be saturated, since the cycle may clear the residues that stop a reactant by itself. A window is where growth is self-limited, the metal's share of the deposit is within 9 at.% of the film's, the precursor doesn't go on depositing with its residues, and no foreign solid is named. One is named only if it's favoured at the end of every dose (in unlimited growth, of the precursor's), among the elements and the incomplete set of compounds, nearly all binary, that were calculated. The face also has to hold over one atom a nm² of each of its foreign elements, even if only in whole ligands, so a solid may be favoured within a window too. Of several, the one that gains most for each of its atoms is named, though another may be more stable. All four functionals put every checked deposition from a halide, a carbonyl or RuO4 too far uphill, by about half of its enthalpy's mean size, so a lack of growth, or etching, may be false even where they agree.", "doubt": "The precursor's carbon has no sink in the model's main runs, so any that stays shuts the face, and limits the growth by assumption. A lack of deposition by the precursor alone, or a window's upper end, is therefore no sign that it's stable. In the other limit, if its carbon can also become graphite with no barrier, which may be too easy, the precursor alone first goes on depositing at 450 °C in rev-vdW-DF2. Only bare C atoms and chains become graphite, so any other fragments can jam the face, and delay that by over 100 K.", "rev-vdW-DF2": {"outcomes": {"50 to 150 °C": "no growth of Ni2Al3", "175 to 650 °C": "no growth of Ni2Al3, with solid C favoured"}, "°C": [100, 150, 200, 250, 300, 350, 400], "Ni in a cycle": [0, 0, 0, 0, 0.0075, 0.025, 0.0095], "Al in a cycle": [0, -0.0061, 0, 0, 0.0073, 0.025, 0.0095], "Ni from the precursor alone, with no sink for its carbon": [0, 0, 0, 0, 0, 0, 0], "Ni from the precursor alone, if its residues can form solids, and its carbon graphite, with no barrier": [0, 0, 0, 0, 0, 0, 0], "still_changing_in_the_last_cycle": "150, 275 to 300 and 375 °C", "C left in broken ligands by its first dose": [15, 15, 15], "at_400_°C_where_the_cycles_give_no_growth": {"left_on_each_nm2": {"CH*": 3.7, "NiI2*": 3.0, "Ni*": 0.34, "C*": 0.2}}}, "r²SCAN+rVV10": {"outcomes": {"50 to 175 °C": "no growth of Ni2Al3", "200 °C": "no growth of Ni2Al3, with solid Al4C3 favoured", "225 to 300 °C": "no growth of Ni2Al3", "325 to 600 °C": "no growth of Ni2Al3, with solid C favoured", "625 °C": "no growth of Ni2Al3", "650 °C": "no growth of Ni2Al3, with solid C favoured"}, "°C": [100, 150, 200, 250, 300, 350, 400], "Ni in a cycle": [0, 0, 0, 0, 0, 0], "Al in a cycle": [0, 0, 0, 0, 0, -0.0066, -0.02], "Ni from the precursor alone, with no sink for its carbon": [0, 0, 0, 0.011, 0, 0, 0], "Ni from the precursor alone, if its residues can form solids, and its carbon graphite, with no barrier": [0, 0, 0, 0.011, 0, 0, 0.009], "still_changing_in_the_last_cycle": "400 to 425 °C", "C left in broken ligands by its first dose": [0, 0.71, 3.1, 7.0, 12, 13], "at_400_°C_where_the_cycles_give_no_growth": {"left_on_each_nm2": {"CH*": 3.7, "NiI2*": 2.1, "I*": 1.4, "cyclo[CCCHCHCH]*": 0.35}, "most_limiting_step": "None was found within a few cycles, but making I* → I(g) ten times faster both ways helps later. Over the last 20 of 200 more cycles the mean growth is 0.00025 with that haste, and 6e-06 without. No other step was followed so long."}}, "optB88-vdW": {"°C": [100, 150, 200, 250, 300, 350, 400], "Ni in a cycle": [0, 0, 0.0084, 0, 0, 0.01, 0.04], "Al in a cycle": [0, 0, 0, 0, 0, 0.0078, 0.031], "Ni from the precursor alone, with no sink for its carbon": [0, 0, 0, 0, 0, 0, 0], "Ni from the precursor alone, if its residues can form solids, and its carbon graphite, with no barrier": [0, 0, 0, 0, 0, 0, 0], "still_changing_in_the_last_cycle": "325 to 350 °C", "C left in broken ligands by its first dose": [15, 16, 16], "at_400_°C_where_the_cycles_give_no_growth": {"left_on_each_nm2": {"Ni*": 4.2, "CH*": 3.3, "NiI2*": 3.1, "cyclo[CCCHCHCH]*": 0.48}, "most_limiting_step": "NiCp2* → Ni(Cp)* + (Cp)*, in the dose and purge of NiCp2. Made ten times faster both ways, it raises the growth a few cycles later from 0.04 to 0.069, the most of 25 tried that pile up no residue. Over the last 20 of 200 more cycles the mean growth is 0.069 with that haste, and 0.04 without."}}, "RPBE": {"outcomes": {"50 to 175 °C": "no growth of Ni2Al3", "200 °C": "no growth of Ni2Al3; a dose converts or removes nearly all of the main solid within reach, so the amounts may depend on that assumed depth", "225 to 500 °C": "no growth of Ni2Al3", "525 to 575 °C": "etching", "600 to 650 °C": "etching; a dose converts or removes nearly all of the main solid within reach, so the amounts may depend on that assumed depth"}, "°C": [100, 150, 200, 250, 300, 350, 400], "Ni in a cycle": [-0.018, -0.0053, -0.0084, 0, -0.01, 0, 0], "Al in a cycle": [-0.033, -0.028, 0, 0, -0.008], "Ni from the precursor alone, with no sink for its carbon": [0, 0, 0, 0, 0, 0, 0], "Ni from the precursor alone, if its residues can form solids, and its carbon graphite, with no barrier": [0, 0, 0, 0, 0, 0, 0], "still_changing_in_the_last_cycle": "150, 225, 325 and 375 to 425 °C", "C left in broken ligands by its first dose": [0, 0, 0, 0, 0], "at_400_°C_where_the_cycles_give_no_growth": {"most_limiting_step": "None was confirmed. Making AlI3* → AlI2* + I* ten times faster both ways raises the growth a few cycles later from -0.0039 to 0.053, the most of 24 tried that pile up no residue, but that gain fades. Over the last 20 of 200 more cycles the mean growth is -0.00087 with that haste, and -0.00051 without. No other step was followed so long."}}, "rev-vdW-DF2, if every adsorbate crowds every other": {"50 to 150 °C": "no growth of Ni2Al3", "175 to 425 °C": "no growth of Ni2Al3, with solid C favoured", "450 to 600 °C": "no growth of Ni2Al3", "625 °C": "self-limited growth, off the film's composition", "650 °C": "self-limited growth, off the film's composition, with solid C favoured"}, "rev-vdW-DF2, if a metal atom can join or leave the film with one halogen, as at a kink": {"50 to 150 °C": "no growth of Ni2Al3", "175 to 650 °C": "no growth of Ni2Al3, with solid C favoured"}}, "one_simulated_cycle": {"about": "Cycle 100 of rev-vdW-DF2's simulation at 400 °C, on each nm². Only the largest amounts are given.", "doses": [{"dose": "NiCp2", "gases_given_off_less_taken_up": {"H2(g)": 0.063, "NiCp2(g)": -0.0095}, "left_after_its_purge": {"CH*": 3.6, "NiI2*": 3.0, "Ni*": 0.35, "C*": 0.29, "cyclo[CCCHCHCH]*": 0.22, "I*": 0.17}, "change_in_solids": {}}, {"dose": "AlI3", "gases_given_off_less_taken_up": {"AlI3(g)": -0.74, "AlI(g)": 0.73, "I2(g)": 0.7, "I(g)": 0.085, "H2(g)": 0.061}, "left_after_its_purge": {"CH*": 3.5, "NiI2*": 3.0, "C*": 0.41, "Ni*": 0.34, "cyclo[CCCHCHCH]*": 0.21, "I*": 0.16}, "change_in_solids": {}}, {"dose": "H2", "gases_given_off_less_taken_up": {"H2(g)": -0.14, "CpH(g)": 0.013, "C2H2(g)": 0.01}, "left_after_its_purge": {"CH*": 3.7, "NiI2*": 3.0, "Ni*": 0.34, "C*": 0.2, "cyclo[CCCHCHCH]*": 0.2, "I*": 0.17}, "change_in_solids": {}}]}, "simulated_window_up_to_400_°C": {"rev-vdW-DF2": "none", "r²SCAN+rVV10": "none", "optB88-vdW": "none", "RPBE": "none", "agreement": "No functional has one.", "rev-vdW-DF2, if every adsorbate crowds every other": "none", "rev-vdW-DF2, if the steps whose tops weren't found have no barrier": "none", "rev-vdW-DF2, if a metal atom can join or leave the film with one halogen, as at a kink": "none"}}